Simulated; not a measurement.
{"formula": "Rb2KInH6", "space_group": "Fm-3m", "property": "Bader charges", "method": {"name": "r²SCAN, with Bader's analysis of the density", "program": "our DFT code", "known_error": "In our tests on over 100 crystals, our DFT code's and VASP's mean charges of an element differed by 0.01 e in the median, and by about 0.3 e at most, in perchlorates, where our DFT code's match a calculation with all the electrons."}, "notes": ["A Bader charge is not an oxidation state: in a salt it's usually smaller, and in an alloy it also counts how the atoms share the space.", "Our own script averages the atoms' charges, and gives any maximum of the density on a bond between two like atoms of a non-metal or metalloid to those atoms.", "The remaining notes are on the crystal's structure and ground state.", "The gap in r²SCAN is typically 20 to 30% too narrow, by our tests."], "values": {"mean_charges_e": {"Rb": 0.82, "K": 0.76, "In": 1.23, "H": -0.6}, "mean_basin_volumes_Å3": {"Rb": 29.3, "K": 20.9, "In": 17.5, "H": 14.0}}, "structure": {"cell": {"a": 8.975}, "sites": [["Rb", "8c", 0.25, 0.25, 0.25], ["K", "4a", 0, 0, 0], ["In", "4b", 0.5, 0.5, 0.5], ["H", "24e", 0.2824, 0, 0]], "relaxed_in": "r²SCAN", "starting_structure": "a calculated one from the Alexandria database"}, "ground_state": {"method": "r²SCAN", "program": "our DFT code", "energy_above_hull_meV_per_atom": 28, "magnetic_order": "none"}, "run_times": {"this_property": ["Our DFT code, r²SCAN single point with Bader charges (10 atoms, 6×6×6 k-mesh): 10 s on 4 vCPUs (Intel Xeon)."]}}